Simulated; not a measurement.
{"formula": "Rb2MgFeH6", "space_group": "P-3m1", "property": "refractive index and optical absorption", "method": {"name": "r²SCAN by independent particles, moved to HSE06's gap, without excitons, local fields, phonons or spin–orbit coupling", "program": "dft"}, "notes": ["The onsets share the error of HSE06's gap. In our tests on eight compounds of Cr, Fe, Co or Ni without moments, HSE06's gap was always wider than the measured one, by 0.5 to 2.3 eV, about as much as it lay above plain r²SCAN's.", "The remaining notes are on the crystal's structure and ground state.", "The gap in r²SCAN is typically 20 to 30% too narrow, by our tests."], "caution": "Some of these results are doubtful; see the notes after them.", "values": {"refractive_index_at_long_wavelengths": 1.7, "electronic_permittivity": 2.91, "refractive_index_at_589_nm": 1.74, "refractive_index_at_589_nm_by_polarisation": {"across c": 1.71, "along c": 1.8}, "birefringence_at_long_wavelengths": 0.08, "birefringence_at_589_nm": 0.094, "abbe_number": 28, "onset_of_direct_absorption_at_1_per_μm_eV": 3.81, "onset_above_band_gap_eV": 0.11, "onset_of_direct_absorption_at_10_per_μm_eV": 4.03, "direct_absorption_at_589_nm_per_μm": 0, "efficiency_of_an_ideal_solar_cell_0.5_μm_thick_by_direct_absorption_percent": 0.3}, "structure": {"cell": {"a": 6.008, "c": 4.766}, "sites": [["Rb", "2d", "1/3", "2/3", 0.2848], ["Mg", "1a", 0, 0, 0], ["Fe", "1b", 0, 0, 0.5], ["H", "6i", 0.1296, 0.8704, 0.694]], "relaxed_in": "r²SCAN", "starting_structure": "a guess, made by putting other elements into another crystal's structure, and relaxing or resizing it with learned potentials"}, "ground_state": {"method": "r²SCAN", "program": "dft", "energy_above_hull_meV_per_atom": 0, "magnetic_order": "none"}, "notes_on_the_results": {"notes": ["The shift to HSE06's gap, of 1.68 eV, is probably set by d or f levels. It would then be false for the other transitions, and this spectrum far from the real one.", "Every transition is moved up by 1.68 eV, which makes the least direct gap 3.70 eV, as in HSE06. That is also its band gap.", "The transition across r²SCAN's least direct gap, at L, is forbidden or nearly so: its Kane energy 2|p|²/m is under 0.01 eV. The first transition at that point whose mean Kane energy is 1 eV or more lies 3.01 eV higher.", "The polarisations' onsets lie close together: their spread, from where one reaches 1 per μm to where all do, is 0.01 eV.", "Up to 11 eV, the mean ε₂, smoothed by 0.1 eV, has 5 peaks, of which the lowest in energy and the most prominent are 0.76 at 4.1 eV, 4.7 at 7.0 eV, 4.0 at 8.3 eV and 3.5 at 9.8 eV.", "If this gap lies between the filled and the empty d levels of Fe, HSE06 may overstate it, since in pyrite it sets such levels over 1 eV farther apart than GW does (Zhang and Jiang, 2021, Front. Chem. 9, 747972). The onsets would then be too high, and the index too low."], "on_the_method": {"known_error": "In our test on pyrite, in which so large a shift was set by d levels, this method put the edge of absorption over 1 eV too high."}}, "run_times": {"this_property": ["HSE06 single point with band energies (10 atoms, 80 k-points, bands at 4 k-points): 8 s on 16 vCPUs (AMD EPYC).", "r²SCAN single point with independent-particle optics (10 atoms, 150 k-points, 62 bands, k·p interpolation between the k-points): 28 s on 4 vCPUs (Intel Xeon).", "r²SCAN single point with independent-particle optics (10 atoms, 150 k-points, 1 k-point for the optics, 21 empty bands): 10 s on 4 vCPUs (Intel Xeon).", "Together these used 4.7 vCPU-minutes."]}}